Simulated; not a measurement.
{"step": "TaBr5* + Al* → TaBr4* + AlBr*", "covered_by": "Al*, 24 in the cell, or 17.2 a nm²", "face": "Al₃Ta(110)", "about": "Part of a network of reactions for the thermal atomic layer deposition of Al3Ta on itself. The slab was cut from the crystal at rev-vdW-DF2's lattice (a = 3.846, c = 8.550 Å), and is 8.1 Å thick, with its lowest 57% of atoms held and Al outermost. In rev-vdW-DF2 it had the lowest surface energy of 23 endings of 9 low-index faces that aren't polar, each in its smallest cell, at chemical potentials midway between those of the film's equilibria with its two neighbouring solids. In rev-vdW-DF2's tests of this slab with Cl, CO and an adatom, a finer k-mesh than the energies' moved an energy of adsorption by up to 0.01 eV (0.7%), a wider cell (where the site was the same) by 0.01 eV (0.6%), and more held layers by 0.04 eV (2.3%), where the percentages are of those energies' mean size.", "method": "Plane-wave PAW DFT in our DFT code. rev-vdW-DF2 made the structures and vibrations, from starts that learned potentials proposed, and r²SCAN+rVV10, optB88-vdW and RPBE are single points on those structures. optB88-vdW is close kin to rev-vdW-DF2, so their agreement shows little. RPBE has no dispersion, so it binds large fragments too weakly, to the slab and to each other. A star marks what is adsorbed. Energies are electronic, with no zero-point energy unless they say so. PET-MAD ran with D3 dispersion. The slab is Al66Ta18, with its lowest 48 atoms held, in a cell of 1.40 nm² by 30 Å, with a dipole correction. Its k-mesh is 2×2 shifted for structures and 3×3 for energies, which are extrapolated from a Gaussian smearing of 0.2 eV. Each energy had a search for lower electronic states. rev-vdW-DF2's also tested for a magnet, and the other methods have spin only where it found one. In a bond or a structure the slab's atoms are marked (s) and the layer's (l), and z is from the slab's highest atom under the layer alone. Atoms count as bonded within 1.22 times the sum of their covalent radii plus 0.1 Å, and hollows of different stacking aren't told apart. Wavenumbers are with the slab held still, so by the reduced mass the stretch of a bond to one of its atoms is too low, by up to about half where that atom is much the lighter. The layer is held still too, so the stretch of a heavy atom's bond to one of its light atoms can be several times too low. The layer serves as the surface. Its atoms stay near their places in the lowest arrangement found in which all touch the slab, and none of the slab's moves by over about 1.8 Å. Each energy is taken against that layer alone. Whatever the equation names is added to the whole layer. Whether such a layer would form, or last at a process's temperature, isn't tested here. Each reactant and product is at its lowest found, in a cell of its own with the whole layer.", "the_layer_alone_in_rev-vdW-DF2": {"copies_by_their_bonds": {"Al to 1 Al": 12, "Al to 5 Al": 6, "Al to 4 Al and 1 Ta": 6}, "contacts_of_bonding_length_between_copies": {"Al–Al": 72}}, "search": "The learned potential PET-MAD began 18 scans and 40 guesses with the bonds half made, and refined the lowest. DFT tried 3 of its lowest paths, and a lower one may exist. Moves between sites are taken to be faster than the step.", "known_errors": ["Against 15 barriers of small molecules on Ru, Rh, Ir and NiAl, derived from measurements (three are those of functionals that match molecular beams, one of them RPBE), the mean absolute error was 0.41 eV (46% of the mean size) in rev-vdW-DF2, 0.50 (55%) in r²SCAN+rVV10, 0.35 (39%) in optB88-vdW and 0.16 (18%) in RPBE. On average rev-vdW-DF2 put the 7 from the gas 0.56 eV (77%) too low, the 5 splittings on the surface 0.29 eV (31%) too low and the 3 recombinations 0.28 eV (22%) too high. In rev-vdW-DF2, 29 differences between them of over 0.2 eV (0.87 on average) were 58% off, and 86% had the right sign. So rev-vdW-DF2 missed our pass mark (0.2 eV and 25%, with differences under 50% off and 85% right in sign). RPBE met it. Trends between faces are barely tested. No measured case had a halogen, a precursor or a large ligand, or was on Mo or a silicide.", "In all 26 whole reactions that were checked against tabulated enthalpies (of metal halides, carbonyls and RuO₄), all four methods put the way from the gaseous precursor to the film too far uphill, by a mean 1.6 to 1.9 eV a molecule (47% to 57% of the mean size). Their spread doesn't show this error, and how it's shared among the steps is unknown.", "That check is of clean faces. Among spectators only two values were checked, water's binding among O on Ru and CO's barrier to burning among O on Rh (with 0.44 of a layer, against the measured 0.5), and the mean absolute error was 0.18 eV (20% of the mean size) in rev-vdW-DF2, 0.33 (37%) in r²SCAN+rVV10, 0.18 (21%) in optB88-vdW and 0.27 (30%) in RPBE. These are too few for a pass.", "A lower arrangement may exist. A fragment that is no step's reactant has seldom had such a start.", "Of 161 random states and tops on covered faces, a search twice as long from another seed found one lower by over 0.1 eV for 29 (18%), by 1.12 eV at most, and only a higher one for 25. It found one for 1 of the 2 that had none.", "In 14 random cases with no spin in the narrower cells, VASP's r²SCAN+rVV10 gave the saddles' heights over their two ends within 0.008 eV of this program's on average (1.0% of their mean size), and 0.04 eV at worst."], "outcome": "The top is a saddle that was converged on DFT's forces, with a negative curvature along its mode. DFT relaxations from its two sides gave the structures before and after it. Those could stop at 0.05 eV/Å, so either may be a shelf and no true minimum.", "top_above_the_reactants_eV": {"covered": {"rev-vdW-DF2": 0.23, "r²SCAN+rVV10": 0.08, "optB88-vdW": 0.37, "RPBE": 0.38, "range": "0.30 eV, 113% of their mean size (0.29 eV without RPBE)"}, "clean": {"rev-vdW-DF2": 0.57, "r²SCAN+rVV10": 0.79, "optB88-vdW": 0.61, "RPBE": 0.8}}, "rise_of_the_top_from_the_clean_face_eV": {"rev-vdW-DF2": 0.85, "r²SCAN+rVV10": 0.93, "optB88-vdW": 0.79, "RPBE": 0.8, "range": "0.14 eV, 17% of their mean size (0.14 eV without RPBE)", "signs": "agree"}, "rates": {"about": "By transition-state theory, at kT/h over the highest in free energy of the top and the two sides, with no tunnelling, diffusion or count of equivalent paths. Where two fragments meet, a constant is per site, and is to be multiplied by both coverages. The adsorbate's atoms vibrate harmonically on a rigid slab, with imaginary modes and those under 50 cm⁻¹ raised to that, which understates the entropy of what is loosely bound. They leave out the layer's own vibrations and the entropy of its arrangements. The products apart have no energy here, so no rise to them is counted.", "°C": [200, 300, 400], "forward": {"rev-vdW-DF2_zero_point_change_to_the_top_eV": 0.0, "rev-vdW-DF2_prefactor_over_the_top_at_300_°C_per_s": "1.2e+12", "log10_rate_constant_per_s": {"rev-vdW-DF2": [9.6, 10.0, 10.3], "r²SCAN+rVV10": [11.3, 11.4, 11.5], "optB88-vdW": [8.2, 8.8, 9.3], "RPBE": [8.1, 8.8, 9.3], "range": [3.2, 2.6, 2.2], "range_without_RPBE": [3.1, 2.6, 2.2]}}}, "in_rev-vdW-DF2": {"apart": {"TaBr5*": "Ta to 2 Al; Br to 1 Al (×3)", "Al*": "Al to 5 Al"}, "along_the_path": {"before": {"eV_against_the_top_on_the_structures_mesh": -0.1, "parting_Ta1–Br4_Å": 2.87, "forming_Br4–Al7_Å": 3.73, "bonded": "Ta to 4 Al; Br to 1 Al (×3); Br to 2 Al; Al to 6 Al"}, "top": {"eV_against_the_top_on_the_structures_mesh": 0.0, "parting_Ta1–Br4_Å": 3.82, "forming_Br4–Al7_Å": 3.3, "bonded": "Ta to 5 Al; Br to 1 Al (×3); Br to 2 Al; Al to 6 Al"}, "after": {"eV_against_the_top_on_the_structures_mesh": -0.82, "parting_Ta1–Br4_Å": 6.8, "forming_Br4–Al7_Å": 2.3, "bonded": "Ta to 5 Al; Br to 1 Al (×4); Al to 6 Al"}}, "at_the_top": {"bonds_to_the_slab_Å": {"Ta1–Al(l)": [2.71, 2.77, 2.9, 3.35, 3.38], "Br2–Al(l)": [2.53], "Br3–Al(l)": [2.41], "Br4–Al(l)": [2.46, 2.81], "Br5–Al(l)": [2.48], "Al7–Al(l)": [2.73, 2.74, 2.77, 2.95, 2.95, 3.15]}, "own_bonds_Å": {"Ta1–Br2": 2.7, "Ta1–Br3": 2.79, "Ta1–Br5": 2.81, "Ta1–Br6": 2.55}, "bader_charge_e": -2.33, "bader_charges_e": {"Ta1": 0.78, "Br2": -0.66, "Br3": -0.69, "Br4": -0.76, "Br5": -0.68, "Br6": -0.49, "Al7": 0.18}, "work_function_eV": {"the_layer_alone": 4.35, "with_it": 4.98}, "wavenumbers_cm-1": "14 26 32 40 43 61 74 79 82 98 105 114 115 139 142 150 159 165 172 189 203", "structure_Å": "Ta1 0.00 0.00 4.39; Br2 2.53 -0.70 5.04; Br3 -2.38 1.31 5.02; Br4 2.13 3.15 4.70; Br5 -1.64 -2.05 5.38; Br6 0.23 0.59 6.86; Al7 5.10 4.42 4.01; Al(l) 0.35 2.20 2.74; Al(l) -2.25 -2.04 2.98; Al(l) 1.79 0.13 1.53; Al(l) 0.55 -2.10 2.76; Al(l) -0.98 -0.05 1.66; Al(l) 3.28 -1.95 2.97; Al(l) -2.34 2.14 2.76; Al(l) 3.26 2.21 2.73; Al(l) 4.53 4.38 1.30; Al(l) 7.21 4.44 1.95; Al(l) 5.86 2.13 2.74; Al(l) 6.08 6.72 2.90; Al(l) 3.29 6.44 2.85"}}, "notes": ["The equation's Al* is a further atom on the whole layer, which is often bound more weakly than the layer's own, and its coverage isn't the layer's. Handing the same piece to the layer's own atoms is another step, the plain splitting."], "doubts": ["Some of these results are doubtful; see the notes after them."], "notes_on_the_results": {"doubts": ["On a rigid slab the saddle has no imaginary mode, so its lowest one is left out of the rates."]}, "run_times": ["a search for a fragment's layers with the learned potential PET-MAD (114 atoms): 2,377 s on 16 vCPUs (AMD EPYC).", "anneals by molecular dynamics, and relaxations with a learned potential, and not DFT (108 atoms): 143 s on one shared H100.", "relaxations with a learned potential, and not DFT (108 atoms): 1 s on one shared H100.", "rev-vdW-DF2 relaxation of a slab in our DFT code, 2 runs (108 atoms): 65 to 69 s each on 16 vCPUs (AMD EPYC).", "rev-vdW-DF2 single point on a slab in our DFT code, with a search for lower electronic states, 4 runs (108 to 115 atoms): 59 to 515 s each on 16 vCPUs (AMD EPYC, Intel Xeon).", "a search for a fragment's poses with the learned potential PET-MAD (114 atoms): 1,102 s on 16 vCPUs (Intel Xeon).", "a search for a step's saddles with the learned potential PET-MAD (115 atoms): 2,752 s on 16 vCPUs (Intel Xeon).", "rev-vdW-DF2 search for a saddle and its ends in our DFT code, with the learned potential PET-MAD choosing the steps (115 atoms): 1,460 s on 16 vCPUs (Intel Xeon).", "r²SCAN+rVV10 single point on a slab in our DFT code, with a search for lower electronic states, 2 runs (108 to 115 atoms): 313 to 368 s each on 16 vCPUs (Intel Xeon).", "optB88-vdW single point on a slab in our DFT code, with a search for lower electronic states, 2 runs (108 to 115 atoms): 53 to 112 s each on 16 vCPUs (AMD EPYC, Intel Xeon).", "RPBE single point on a slab in our DFT code, with a search for lower electronic states, 2 runs (108 to 115 atoms): 57 to 61 s each on 16 vCPUs (AMD EPYC, Intel Xeon).", "rev-vdW-DF2 force constants of an adsorbate by finite differences in our DFT code, 2 runs (115 atoms): 689 to 1,132 s each on 16 vCPUs (Intel Xeon)."]}